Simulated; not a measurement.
{"formula": "Rb2ZnCo3F12", "space_group": "P-1", "property": "band gap", "method": {"name": "HSE06, without phonons or spin–orbit coupling", "program": "dft", "known_error": "In our tests on 44 magnetic insulators of 3d metals, HSE06 missed the measured gap, mostly an edge of absorption, by 0.7 eV on average, and was usually too wide."}, "notes": ["The least direct gap is taken within one spin.", "Coordinates of k are in the reciprocal axes of the conventional cell.", "The remaining notes are on the crystal's structure and ground state.", "The crystal's structure is within 0.1 Å of space group C2/m.", "r²SCAN+U can choose the wrong magnetic order, or give one to a crystal that really has none.", "With a U, an order of the d orbitals can distort a crystal far more than it really does."], "caution": "The crystal's structure or ground state is in some doubt; see the notes after the results.", "structure": {"cell": {"a": 7.214, "b": 7.246, "c": 7.255, "alpha": 90.07, "beta": 119.75, "gamma": 119.45}, "sites": [["Rb", "2i", 0.2508, 0.3652, 0.6322], ["Zn", "1a", 0, 0, 0], ["Co", "1c", 0, 0.5, 0], ["Co", "1d", 0.5, 0, 0], ["Co", "1f", 0.5, 0, 0.5], ["F", "2i", 0.1455, 0.3355, 0.0781], ["F", "2i", 0.2378, 0.669, 0.9201], ["F", "2i", 0.2447, 0.6861, 0.3144], ["F", "2i", 0.2476, 0.0781, 0.9215], ["F", "2i", 0.2673, 0.0839, 0.3307], ["F", "2i", 0.3588, 0.9347, 0.6681]], "relaxed_in": "r²SCAN+U (U = 2.3 eV on Co)", "starting_structure": "a calculated one from the Alexandria database"}, "values": {"band_gap_eV": 1.57, "gap_type": "indirect, but nearly direct", "valence_top_at": "zone-boundary point k = (0, 0.5, 0)", "conduction_bottom_at": "zone-boundary point k = (−0.5, 0.5, 0.5)", "least_direct_gap_eV": 1.59, "least_direct_gap_at": "zone-boundary point k = (0, 0.5, 0)", "sizes_of_the_largest_moments_within_atomic_spheres_μB": {"Co": 3.19, "F": 0.12}}, "ground_state": {"method": "r²SCAN+U", "program": "dft", "energy_above_hull_meV_per_atom": 17, "band_gap_eV": 0.64, "magnetic_order": "ferrimagnetic", "kind_of_order_is_decided_in_this_method": false}, "notes_on_the_results": {"notes": ["Both edges belong to the minority spin.", "The remaining notes are on the crystal's structure and ground state.", "The crystal's relaxation began in space group R-3m with 18 atoms in the primitive cell, and didn't keep that symmetry.", "The magnetic order is undecided, since most of the net moment is that of Co spins, alone or in chains or layers, on which the other spins' couplings largely cancel, and no order was obtained that differs only in that these alternate."]}, "run_times": {"this_property": ["HSE06 single point with band energies (18 atoms, 3×3×3 k-mesh, bands at 8 k-points, spin-polarised): 2.3 min on 16 vCPUs (Intel Xeon)."]}}